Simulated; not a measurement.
{"formula": "Rb2IrCl4F2", "space_group": "C2/m", "property": "orbital make-up of the electronic states", "method": {"name": "r²SCAN+rVV10, with Löwdin's projections of the states", "program": "our DFT code", "known_error": "In our tests on 61 crystals, our DFT code and VASP agreed within 0.05 eV on a centre and 1 point on a share nine times in ten, but another choice of orbitals often changes a share by 10 to 60% of itself, and typically moves a centre by 0.1 eV, or by 0.3 for an early metal's d and 0.7 for a metal's p."}, "notes": ["Our DFT code projects the states on free atoms' orbitals, made orthogonal by Löwdin's method, and our own script averages over energy, so counts and shares are approximate.", "A shell's centre is the mean energy of the middle 80% of its filled states, over all its element's atoms, and its marks are the means around their 10% and 90% points. Its count includes its share of the bonds, so a formally empty shell has one too.", "What a shell has below the lowest energy that is counted, as in the 2s bands of N, O and F, is left out, so its count can be short.", "Energies are from the valence-band top, and states are counted down to −12 eV, or −17 for Rb 4p. A shell may have gaps between its marks, so its centre is a mean and needn't be a level. Weight in a distant band can pull a mark far out, and the centre too.", "The shares of the highest filled and the lowest empty state are means over any states that are degenerate with them. Those within 0.3 eV can differ, since a flatter band nearby can outweigh that state.", "The rest of the states lies in shells that aren't named, such as most elements' outer s, or in no orbital, as between the atoms. Most metals' empty p shells aren't projected on, so their neighbours' counts and shares take in part of that weight.", "These states are calculated without spin–orbit coupling, which would split Ir 5d and Rb 4p.", "The remaining notes are on the crystal's structure and ground state.", "Without a U, the gap in r²SCAN+rVV10 of a compound with moments on an open d shell can be several times too narrow.", "The magnetic orders were compared without spin–orbit coupling, which is strong on Ir, and can change which is lowest.", "r²SCAN+rVV10 can choose the wrong magnetic order, or give one to a crystal that really has none."], "caution": "The crystal's structure or ground state is in some doubt; see the notes after the results.", "structure": {"cell": {"a": 11.464, "b": 6.818, "c": 6.922, "beta": 126.6}, "sites": [["Rb", "4i", 0.2494, 0, 0.7071], ["Ir", "2a", 0, 0, 0], ["Cl", "8j", 0.0278, 0.2406, 0.7915], ["F", "4i", 0.2075, 0, 0.2549]], "relaxed_in": "r²SCAN+rVV10", "starting_structure": "a calculated one from the Alexandria database"}, "values": {"filled_shells": {"Rb 4p": {"electrons_per_atom": 6.0, "centre_eV": -9.44, "lower_mark_eV": -9.5, "upper_mark_eV": -9.4}, "Ir 5d": {"electrons_per_atom": 6.8, "centre_eV": -3.29, "lower_mark_eV": -6.0, "upper_mark_eV": -0.3}, "Cl 3p": {"electrons_per_atom": 5.4, "centre_eV": -2.73, "lower_mark_eV": -5.1, "upper_mark_eV": -1.3}, "F 2p": {"electrons_per_atom": 5.6, "centre_eV": -4.31, "lower_mark_eV": -6.3, "upper_mark_eV": -2.1}}, "shares_within_0.3_eV_of_the_valence_band_top_percent": {"Ir 5d": 60, "Cl 3p": 25, "F 2p": 14, "the rest": 2}, "shares_within_0.3_eV_of_the_conduction_band_bottom_percent": {"Ir 5d": 67, "Cl 3p": 16, "F 2p": 16, "the rest": 2}, "shares_of_the_highest_filled_state_percent": {"Ir 5d": 59, "Cl 3p": 23, "F 2p": 17, "the rest": 1}, "shares_of_the_lowest_empty_state_percent": {"Ir 5d": 69, "F 2p": 16, "Cl 3p": 12, "the rest": 3}, "other_spins_edge_below_the_valence_band_top_eV": 0.27, "other_spins_edge_above_the_conduction_band_bottom_eV": 1.78, "top_and_bottom_have_opposite_spins": false}, "ground_state": {"method": "r²SCAN+rVV10", "program": "our DFT code", "energy_above_hull_meV_per_atom": 28, "magnetic_order": "ferromagnetic", "kind_of_order_is_decided_in_this_method": false}, "notes_on_the_results": {"notes": ["The highest energy at which Rb 4p holds most of the states is −9.35 eV, and the next band begins 2.65 eV above that.", "The remaining notes are on the crystal's structure and ground state.", "The magnetic order is undecided, since the lowest states are too close to rank with confidence.", "The gap depends on the order: in r²SCAN+rVV10 and on the same k-points, another state, with opposed spins and no net moment, has a gap that is 0.12 eV wider."]}, "run_times": {"this_property": ["Our DFT code, r²SCAN+rVV10 single point with density of states (9 atoms, 6×6×6 k-mesh, 12×12×12 k-mesh for the density of states, spin-polarised): 38 s on 16 vCPUs (AMD EPYC)."]}}